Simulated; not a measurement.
{"formula": "Sr3In2O5F2", "space_group": "I4/mmm", "property": "electronic permittivity and Born charges", "method": {"name": "HSE06 perturbation theory, with the ions held, on the structure from r²SCAN", "program": "dft", "known_error": "In our tests of HSE06 on 19 crystals without moments, the electronic permittivity was typically 2% from the measured one, and at worst 35% too low."}, "notes": ["The indices and the reflectance, at normal incidence, hold well below the gap and above the vibrations, and the polarisability is by Clausius and Mossotti's relation. A single permittivity is a mean over directions, and the single index and the reflectance follow from the mean electronic permittivity. The principal indices are listed lowest first, and the birefringence is their spread.", "Tensors have x along a and y in the plane of a and b, and a Born tensor is that of the atom at its site's listed position, with a row for each direction of the field. An element's sites are numbered in the structure's order.", "The remaining notes are on the crystal's structure and ground state.", "The gap of an oxide of Zn, Cd, In or tetravalent Sn in r²SCAN is often half the real one."], "caution": "Some of these results are doubtful; see the notes after them.", "values": {"electronic_permittivity": 3.15, "refractive_index": 1.78, "principal_refractive_indices": [1.723, 1.802, 1.802], "birefringence": 0.079, "reflectance_below_the_gap": 0.078, "electronic_polarisability_Å3_per_formula_unit": 18.5, "electronic_permittivity_tensor": [[3.25, 0, 0], [0, 3.25, 0], [0, 0, 2.97]], "born_charges_e": [{"site": "Sr1", "mean": 2.45, "tensor": [[2.59, 0, 0], [0, 2.59, 0], [0, 0, 2.17]]}, {"site": "Sr2", "mean": 2.45, "tensor": [[2.32, 0, 0], [0, 2.32, 0], [0, 0, 2.71]]}, {"site": "In", "mean": 3.08, "tensor": [[3.34, 0, 0], [0, 3.34, 0], [0, 0, 2.55]]}, {"site": "O1", "mean": -2.06, "tensor": [[-1.88, 0, 0], [0, -1.88, 0], [0, 0, -2.44]]}, {"site": "O2", "mean": -2.15, "tensor": [[-2.81, 0, 0], [0, -2.12, 0], [0, 0, -1.54]]}, {"site": "F", "mean": -1.42, "tensor": [[-1.1, 0, 0], [0, -1.1, 0], [0, 0, -2.05]]}]}, "structure": {"cell": {"a": 4.146, "c": 21.569}, "sites": [["Sr", "2a", 0, 0, 0], ["Sr", "4e", 0, 0, 0.1762], ["In", "4e", 0, 0, 0.4036], ["O", "2b", 0, 0, 0.5], ["O", "8g", 0, 0.5, 0.1089], ["F", "4e", 0, 0, 0.2893]], "relaxed_in": "r²SCAN", "starting_structure": "a guess, made by putting other elements into a known structure and scaling its cell"}, "ground_state": {"method": "r²SCAN", "program": "dft", "energy_above_hull_meV_per_atom": 108, "magnetic_order": "none"}, "notes_on_the_results": {"notes": ["The structure's stability wasn't tested in HSE06. In r²SCAN a vibration at Γ is imaginary, at 80i cm⁻¹."]}, "run_times": {"this_property": ["HSE06 single point (12 atoms, 25 k-points): 6 s on 16 vCPUs (Intel Xeon).", "HSE06 DFPT permittivity and Born charges with their ground state (12 atoms, 25 k-points, further k-points of its own for the field's response): 52 s on 16 vCPUs (Intel Xeon).", "Together these used 15 vCPU-minutes."]}}